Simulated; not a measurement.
{"formula": "ScPdAuZn", "space_group": "F-43m", "property": "relaxed structure and formation energy", "method": {"name": "r²SCAN", "program": "our DFT code", "known_error": "On alloys and other crystals with few anions or none in our tests, it missed measured formation enthalpies by 0.05 eV per atom and volumes by 1.5% on average. Its competing phases and elements may have used any of our builds. Put on one zero, their energies agreed within 0.13 meV per atom in nine of ten, but about one magnetic run in fifty ended in another state."}, "notes": ["A learned potential took the relaxation's first steps, and DFT finished it. No distortion of lower symmetry was looked for, except any that an order of spins or orbitals brings, so the crystal may be unstable against one.", "The values with spin–orbit coupling rest on a further run, with no atom moved. All the others leave it out. In our tests on six compounds, our DFT code and VASP differed by 0.01 eV per atom on average in the coupling's effect on the formation energy.", "The hull is built from a list of measured and predicted phases of these elements, in the same method. Most of those were relaxed by a learned potential and then loosely by DFT, which in a few left the potential's cell as it was.", "In our tests the cohesive energies of 22 transition metals missed by 0.4 eV per atom on average, and a compound carries its elements' errors in proportion.", "The states at the Fermi level are averaged over about 0.1 eV.", "The formation energy is relative to hcp Sc (ferromagnetic in r²SCAN, unlike the real metal; the moments lower that metal by about 40 meV per Sc atom), fcc Pd (ferromagnetic in r²SCAN, unlike the real metal; the moments lower that metal by about 10 meV per Pd atom), fcc Au and hcp Zn.", "Our list of phases has no other structure of this formula, so none was compared."], "structure": {"cell": {"a": 6.42}, "sites": [["Sc", "4a", 0, 0, 0], ["Pd", "4c", 0.25, 0.25, 0.25], ["Au", "4d", 0.75, 0.75, 0.75], ["Zn", "4b", 0.5, 0.5, 0.5]], "relaxed_in": "r²SCAN", "before_relaxation": {"source": "a calculated one from the Open Quantum Materials Database", "space_group": "F-43m", "cell": {"a": 6.481}, "sites": [["Sc", "4a", 0, 0, 0], ["Pd", "4c", 0.25, 0.25, 0.25], ["Au", "4d", 0.75, 0.75, 0.75], ["Zn", "4b", 0.5, 0.5, 0.5]]}}, "values": {"formation_energy_eV_per_atom": -0.712, "energy_above_hull_meV_per_atom": 43, "cohesive_energy_eV_per_atom": 3.97, "band_gap_eV": 0.0, "states_at_fermi_level_per_eV_per_atom": 0.44, "unenhanced_sommerfeld_coefficient_mJ_per_K2_per_mol_of_atoms": 1.04, "density_g_per_cm3": 10.38, "volume_Å3_per_atom": 16.54, "magnetic_order": "none", "formation_energy_with_spin_orbit_eV_per_atom": -0.723, "band_gap_with_spin_orbit_eV": 0.0, "states_at_fermi_level_with_spin_orbit_per_eV_per_atom": 0.44, "dimensions_of_bonding": 3, "is_polar": false, "nearest_neighbours_Å": {"Pd–Zn": 2.78, "Sc–Au": 2.78, "Sc–Pd": 2.78}, "neighbours": {"Sc": "4 Pd at 2.78 Å, 4 Au at 2.78 Å and 6 Zn at 3.21 Å", "Pd": "4 Zn at 2.78 Å, 4 Sc at 2.78 Å and 6 Au at 3.21 Å", "Au": "4 Sc at 2.78 Å, 4 Zn at 2.78 Å and 6 Pd at 3.21 Å", "Zn": "4 Pd at 2.78 Å, 4 Au at 2.78 Å and 6 Sc at 3.21 Å"}, "lowest_mixture_of_other_formulas": [{"formula": "ScPd2Zn", "space_group": "I4/mmm", "share_of_atoms": 0.333, "formation_energy_eV_per_atom": -0.81, "structure_is_from": "OQMD"}, {"formula": "ScAu2", "space_group": "I4/mmm", "share_of_atoms": 0.25, "formation_energy_eV_per_atom": -0.874, "structure_is_from": "the Materials Project"}, {"formula": "ScAuZn", "space_group": "P-62m", "share_of_atoms": 0.25, "formation_energy_eV_per_atom": -0.669, "structure_is_from": "OQMD"}, {"formula": "PdZn", "space_group": "P4/mmm", "share_of_atoms": 0.167, "formation_energy_eV_per_atom": -0.596, "structure_is_from": "the Materials Project"}], "energy_above_that_mixture_meV_per_atom": 43}, "notes_on_the_results": {"notes": ["No lower state came from starting with parallel or opposed spins."]}, "run_times": {"relaxation_and_ground_state": ["The learned potential PET-MAD, first guess at the structure, which DFT may not use (4 atoms): 14 s on 4 vCPUs (AMD EPYC).", "Our DFT code, r²SCAN single point, 7 runs: from 5 s (4 atoms, 8×8×8 k-mesh, light settings) to 16 s (8 atoms, 256 k-points, spin-polarised, light settings) on 4 vCPUs (AMD EPYC), summing to 59 s.", "Our DFT code, r²SCAN relaxation, 2 runs (4 atoms): 8 s (8×8×8 k-mesh, 4 steps) and 17 s (15×15×15 k-mesh, 3 steps) on 4 vCPUs (AMD EPYC).", "Our DFT code, r²SCAN single point with band energies (4 atoms, 9×9×9 k-mesh, bands at 132 k-points): 12 s on 4 vCPUs (AMD EPYC).", "Our DFT code, r²SCAN single point with density of states (4 atoms, 13×13×13 k-mesh): 13 s on 4 vCPUs (AMD EPYC).", "Our DFT code, r²SCAN+SOC single point with density of states (4 atoms, 13×13×13 k-mesh): 14 s on 16 vCPUs (AMD EPYC).", "Together these used 12 vCPU-minutes."]}}